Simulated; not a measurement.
{"formula": "DyRhZn", "space_group": "Pnma", "property": "relaxed structure and formation energy", "method": {"name": "r²SCAN", "program": "our DFT code", "known_error": "On compounds of trivalent lanthanides with 4f in the core in our tests, it missed measured volumes by 1.5% and five formation enthalpies by 0.1 eV per atom on average. Its competing phases and elements may have used one too. Put on one zero, their energies agreed within 0.13 meV per atom in nine of ten, but about one magnetic run in fifty ended in another state."}, "notes": ["A learned potential took the relaxation's first steps, and DFT finished it. No distortion of lower symmetry was looked for, except any that an order of spins or orbitals brings, so the crystal may be unstable against one.", "The hull is built from a list of measured and predicted phases of these elements, in the same method. Most of those were relaxed by a learned potential and then loosely by DFT, which in a few left the potential's cell as it was.", "The states at the Fermi level are averaged over about 0.1 eV.", "The relaxed crystal is itself among the listed phases, one from the Materials Project.", "Dy is calculated as trivalent, with its 4f electrons held in the core, so their moment and levels are left out. Its PAW file is pslibrary's, regenerated with an added f projector that was set by agreement with VASP.", "Holding 4f in the core leaves false steps in formation energy from one lanthanide to the next. The energy above the hull mostly cancels these steps. A frozen 4f shell overstates the lanthanides' contraction. In our r²SCAN tests against measured cells, insulators' volumes were typically 2% too large with Pr or Nd and 1 to 2% too small with Dy to Tm, against 0.5% too large with Y, La or Lu."], "structure": {"cell": {"a": 6.906, "b": 3.984, "c": 8.044}, "sites": [["Dy", "4c", 0.04, 0.25, 0.1844], ["Rh", "4c", 0.2549, 0.25, 0.8771], ["Zn", "4c", 0.1348, 0.25, 0.5634]], "relaxed_in": "r²SCAN", "before_relaxation": {"source": "a calculated one from the Materials Project", "space_group": "Pnma", "cell": {"a": 6.892, "b": 3.997, "c": 8.065}, "sites": [["Dy", "4c", 0.0388, 0.25, 0.184], ["Rh", "4c", 0.2555, 0.25, 0.876], ["Zn", "4c", 0.1362, 0.25, 0.563]]}}, "values": {"formation_energy_eV_per_atom": -0.792, "energy_above_hull_meV_per_atom": 0, "band_gap_eV": 0.0, "states_at_fermi_level_per_eV_per_atom": 0.44, "unenhanced_sommerfeld_coefficient_mJ_per_K2_per_mol_of_atoms": 1.04, "density_g_per_cm3": 9.93, "volume_Å3_per_atom": 18.44, "magnetic_order_without_4f_moments": "none", "dimensions_of_bonding": 3, "is_polar": false, "nearest_neighbours_Å": {"Rh–Zn": 2.61, "Dy–Rh": 2.88}, "neighbours": {"Dy": "5 Rh (1 at 2.88 and 4 at 2.89 Å), 6 Zn at 3.09 to 3.44 Å and 4 Dy (2 at 3.61 and 2 at 3.62 Å)", "Rh": "4 Zn (2 at 2.61, 1 at 2.66 and 1 at 2.67 Å) and 5 Dy (1 at 2.88 and 4 at 2.89 Å)", "Zn": "4 Rh (2 at 2.61, 1 at 2.66 and 1 at 2.67 Å), 2 Zn at 2.91 Å and 6 Dy at 3.09 to 3.44 Å [distorted cuboctahedron]"}, "shortest_distances_of_other_pairs_Å": {"Rh–Rh": 3.98}, "lowest_mixture_of_other_formulas": [{"formula": "Dy2Rh2Zn", "space_group": "Immm", "share_of_atoms": 0.714, "formation_energy_eV_per_atom": -0.86, "structure_is_from": "Alexandria"}, {"formula": "DyRhZn4", "space_group": "F-43m", "share_of_atoms": 0.286, "formation_energy_eV_per_atom": -0.534, "structure_is_from": "OQMD"}], "energy_above_that_mixture_meV_per_atom": -24}, "notes_on_the_results": {"notes": ["The formation energy is relative to hcp Dy (taken without spin, though weak 5d moments would lower it by about 20 meV per atom), fcc Rh and hcp Zn.", "Another structure of this formula, in space group Pnma too, lies 5 meV per atom above the crystal, which counts as a tie, and has nearly the same volume.", "No lower state came from starting with parallel or opposed spins."]}, "run_times": {"relaxation_and_ground_state": ["The learned potential PET-OMat, first guess at the structure, which DFT may not use (12 atoms): 9 s on 4 vCPUs (AMD EPYC).", "Our DFT code, r²SCAN single point, 9 runs (12 atoms): from 12 s (144 k-points, light settings) to 39 s (144 k-points, spin-polarised, light settings) on 4 vCPUs (AMD EPYC), summing to 3.8 min.", "Our DFT code, r²SCAN single point, 3 runs (spin-polarised, light settings): from 11 s (12 atoms, 144 k-points) to 32 s (24 atoms, 96 k-points) on 16 vCPUs (AMD EPYC), summing to 65 s.", "Our DFT code, r²SCAN relaxation, 2 runs (12 atoms): 11 s (168 k-points, 6 steps) and 25 s (360 k-points, 5 steps) on 16 vCPUs (AMD EPYC).", "Our DFT code, r²SCAN single point with band energies (12 atoms, 192 k-points, bands at 198 k-points): 13 s on 16 vCPUs (AMD EPYC).", "Together these used 46 vCPU-minutes."]}}